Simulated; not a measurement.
{"formula": "La6MgCo3", "space_group": "Cmc2_1", "property": "relaxed structure and formation energy", "method": {"name": "r²SCAN", "program": "dft", "known_error": "On alloys and other crystals with few anions or none in our tests, it missed measured formation enthalpies by 0.05 eV per atom and volumes by 1.5% on average. Its competing phases and elements may have used any of our builds. Put on one zero, their energies agreed within 0.13 meV per atom in nine of ten, but about one magnetic run in fifty ended in another state."}, "notes": ["A learned potential took the relaxation's first steps, and DFT finished it. No distortion of lower symmetry was looked for, except any that an order of spins or orbitals brings, so the crystal may be unstable against one.", "The hull is built from a list of measured and predicted phases of these elements, in the same method. Most of those were relaxed by a learned potential and then loosely by DFT, which in a few left the potential's cell as it was.", "In our tests the cohesive energies of 22 transition metals missed by 0.4 eV per atom on average, and a compound carries its elements' errors in proportion.", "The states at the Fermi level are averaged over about 0.1 eV.", "A label such as La1 counts that element's sites, in the structure's order.", "The formation energy is relative to double hcp La, hcp Mg and ferromagnetic fcc Co (lower in r²SCAN than its usual form).", "Our list of phases has no other structure of this formula, so none was compared.", "r²SCAN puts the magnetic metals Cr, Fe and Co too low in energy beside many of their compounds, so one that has been made can seem unstable, most of all where that element is among its competing phases. In our tests, the formation energies of CoSb, Co₂P, Zr₂Co, HfCo₂, FeGe, FeSi and Cr₃Si lay about 0.1 to 0.2 eV per atom above measured ones, but those of Pt's alloys with Cr or Fe (CrPt₃, FePt, FePt₃ and Fe₃Pt) lay about as far below."], "caution": "Some of these results are doubtful; see the notes after them.", "values": {"formation_energy_eV_per_atom": 0.046, "energy_above_hull_meV_per_atom": 120, "cohesive_energy_eV_per_atom": 3.9, "band_gap_eV": 0.0, "states_at_fermi_level_per_eV_per_atom": 0.78, "unenhanced_sommerfeld_coefficient_mJ_per_K2_per_mol_of_atoms": 1.83, "density_g_per_cm3": 6.26, "volume_Å3_per_atom": 27.44, "magnetic_order": "none", "dimensions_of_bonding": 3, "is_polar": true, "nearest_neighbours_Å": {"La–Co": 2.35, "Mg–Co": 2.76}, "neighbours": {"La1": "4 Co (2 at 3.22 and 2 at 3.24 Å) and 8 La at 3.51 to 3.98 Å", "La2": "3 Co (1 at 2.35 and 2 at 2.77 Å), 8 La at 3.45 to 3.92 Å and 1 Mg at 3.53 Å", "La3": "4 Co at 2.89 to 3.00 Å, 8 La at 3.34 to 3.99 Å and 2 Mg at 3.54 and 3.60 Å", "La4": "3 Co (1 at 2.40, 1 at 3.23 and 1 at 3.31 Å), 8 La at 3.34 to 3.99 Å and 2 Mg at 3.58 and 3.60 Å", "Mg": "1 Co at 2.76 Å and 9 La at 3.53 to 3.60 Å [2 more Co at 3.58 Å]", "Co1": "7 La (1 at 2.35, 4 at 2.89 to 2.94 and 2 at 3.31 Å) and 1 Mg at 2.76 Å", "Co2": "7 La (1 at 2.40 and 6 at 2.77 to 3.24 Å)"}, "lowest_mixture_of_other_formulas": [{"formula": "LaCo", "space_group": "P6_3/mmc", "share_of_atoms": 0.467, "formation_energy_eV_per_atom": -0.07, "structure_is_from": "our own calculations"}, {"formula": "La4Co", "space_group": "I4_1/amd", "share_of_atoms": 0.333, "formation_energy_eV_per_atom": -0.05, "structure_is_from": "Alexandria"}, {"formula": "LaMg", "space_group": "Pm-3m", "share_of_atoms": 0.2, "formation_energy_eV_per_atom": -0.125, "structure_is_from": "the Materials Project"}], "energy_above_that_mixture_meV_per_atom": 120}, "structure": {"cell": {"a": 11.265, "b": 13.646, "c": 7.14}, "sites": [["La", "4a", 0, 0.0275, 0], ["La", "4a", 0, 0.2368, 0.2858], ["La", "8b", 0.1563, 0.468, 0.4795], ["La", "8b", 0.2317, 0.1878, 0.5869], ["Mg", "4a", 0, 0.3227, 0.82], ["Co", "4a", 0, 0.3997, 0.1775], ["Co", "8b", 0.1928, 0.1105, 0.2917]], "relaxed_in": "r²SCAN", "before_relaxation": {"source": "a calculated one from the Alexandria database", "space_group": "Cmc2_1", "cell": {"a": 11.208, "b": 13.435, "c": 7.225}, "sites": [["La", "4a", 0, 0.0305, 0], ["La", "4a", 0, 0.2275, 0.334], ["La", "8b", 0.1579, 0.4686, 0.5178], ["La", "8b", 0.2335, 0.1916, 0.6425], ["Mg", "4a", 0, 0.3226, 0.8651], ["Co", "4a", 0, 0.4046, 0.2145], ["Co", "8b", 0.1893, 0.1048, 0.304]]}}, "notes_on_the_results": {"notes": ["The crystal's relaxation moved far from the starting structure.", "No lower state came from starting with parallel or opposed spins."]}, "run_times": {"relaxation_and_ground_state": ["The learned potential PET-OMat, first guess at the structure, which DFT may not use (20 atoms): 9 s on 4 vCPUs (AMD EPYC).", "r²SCAN single point (20 atoms, 16 k-points, spin-polarised): 2.2 min on 4 vCPUs (Intel Xeon).", "r²SCAN single point, 19 runs: from 20 s (20 atoms, 96 k-points, light settings) to 3.8 min (20 atoms, 90 k-points, spin-polarised, light settings) on 16 vCPUs (Intel Xeon), summing to 33 min.", "r²SCAN relaxation (20 atoms, 105 k-points, 11 steps): 5.0 min on 16 vCPUs (Intel Xeon).", "r²SCAN single point with band energies (20 atoms, 90 k-points, bands at 86 k-points): 1.9 min on 16 vCPUs (Intel Xeon).", "Together these used 11 vCPU-hours."]}}